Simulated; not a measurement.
{"formula": "CaCu3Ru4O12", "space_group": "Im-3", "property": "surface energy and work function", "of": {"face": "(1 1 0)", "terminations": ["2 O, with O at 0.19 Å beneath it as cut", "2 O, with O at 0.90 Å beneath it as cut"]}, "method": {"name": "r²SCAN on a slab", "program": "dft", "known_error": "In our r²SCAN tests on four faces of Fe and Ni, work functions were 0.25 to 1.0 eV too low, and Fe's mean surface energy matched measurement; other magnets' are untested."}, "notes": ["The slab was started in the crystal's magnetic order, and no other was tried at the face.", "The surface stress is rough: in our test on one face of a metal, it went from 0.8 to 1.9 N/m with the mesh and the thickness.", "The moments are sizes, for each element's outermost atoms, however deep those lie. Each is within a sphere whose radius is about 0.4 of its atom's shortest bond, so a change in that bond at the face changes the value by that alone.", "The cut breaks 10.3 Ru–O (1.99 Å), 7.7 Ca–O (2.62 Å) and 2.6 Cu–O (1.91 Å) bonds per nm², for the two new faces together.", "The slab's two sides differ, so its energy and stress are their means, and any pair of numbers is in the order of the terminations.", "The slab is bare and stoichiometric. A learned potential (PET-OMat) chose its cut and starting positions, from which r²SCAN relaxed it, with its middle held. A reconstruction may have been missed, and no other thickness was tried.", "The remaining notes are on the crystal's structure and ground state.", "r²SCAN binds monovalent Cu in oxides too weakly against divalent Cu and the metal, by about 0.1 eV for each Cu atom in our test against measurement. So it makes Cu₂O unstable against CuO and Cu, though the real one is stable.", "Without a U, r²SCAN can turn an insulating oxide or halide with moments into a metal.", "r²SCAN can give a metal moments that are too large, or that the real one lacks, and can choose the wrong order."], "caution": "The crystal's structure or ground state is in some doubt; see the notes after the results.", "structure": {"cell": {"a": 7.411}, "sites": [["Ca", "2a", 0, 0, 0], ["Cu", "6b", 0, 0.5, 0.5], ["Ru", "8c", 0.25, 0.25, 0.25], ["O", "24g", 0, 0.1724, 0.3082]], "relaxed_in": "r²SCAN", "starting_structure": "a measured one from the Crystallography Open Database", "slab": {"atoms": 40, "thickness_A": 10.5, "surface_cell": {"a": 6.42, "b": 6.42, "gamma": 109.5}}}, "values": {"mean_surface_energy_J_per_m2": 1.51, "work_function_eV": [4.94, 5.14], "mean_tensile_surface_stress_averaged_over_directions_N_per_m": 1.2, "outer_atoms_move_out_from_slab_middle_A": [{"O": 0.02}, {"O": -0.13}], "moment_within_spheres_of_topmost_atoms_μB": [{"Ru": 0.92, "Cu": 0.37}, {"Ru": 0.9, "Cu": 0.36}], "their_moment_within_spheres_in_the_crystal_μB": [{"Ru": 0.94, "Cu": 0.4}, {"Ru": 0.94, "Cu": 0.4}]}, "ground_state": {"method": "r²SCAN", "program": "dft", "energy_above_hull_meV_per_atom": 5, "magnetic_order": "ferrimagnetic"}, "notes_on_the_results": {"notes": ["Another cut of this face gives 1.64 J/m², as the mean of its two sides.", "The remaining notes are on the crystal's structure and ground state.", "The ground state leaves out spin–orbit coupling, which is strong on Ru, and can change or remove the moments, and with them the order and any gap."]}, "run_times": {"this_property": ["The learned potential PET-OMat, first guess at the structure, which DFT may not use (20 atoms): 10 s on 4 vCPUs (AMD EPYC).", "The learned potential PET-OMat, screening and relaxations of candidate slabs, 4 runs: from 1.8 min (at most 96 atoms, 1 face) to 3.6 min (at most 137 atoms, 5 faces) on 16 vCPUs (AMD EPYC), summing to 11 min.", "r²SCAN relaxation in a fixed cell (60 atoms, 25 k-points, spin-polarised, cell with vacuum, 11 steps): 9.5 min on 16 vCPUs (Intel Xeon).", "r²SCAN single point, 2 runs (spin-polarised): 8 s (20 atoms, 1,152 k-points) and 11 s (60 atoms, 64 k-points, cell with vacuum) on one H100 GPU.", "r²SCAN single point (20 atoms, 1,053 k-points, spin-polarised): 2.5 min on 16 vCPUs (Intel Xeon).", "r²SCAN relaxation in a fixed cell, 3 runs (spin-polarised, cell with vacuum): from 1.9 min (40 atoms, 36 k-points, 5 steps) to 8.2 min (80 atoms, 24 k-points, 8 steps) on 16 vCPUs (AMD EPYC), summing to 14 min.", "r²SCAN single point, 4 runs (spin-polarised): from 2.6 min (40 atoms, 81 k-points, cell with vacuum) to 11 min (80 atoms, 54 k-points, cell with vacuum) on 16 vCPUs (AMD EPYC), summing to 24 min.", "Together these used 16 vCPU-hours and 20 s of an H100.", "These runs were for 4 cuts of its faces together."]}}